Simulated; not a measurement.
{"formula": "Y5Sc", "space_group": "Cmmm", "property": "magnetic ground state among collinear orders", "method": {"name": "r²SCAN", "program": "dft", "known_error": "On metals with no moment on V to Ni or in an f shell in our tests, it told rightly whether a magnet has a net moment or is an antiferromagnet in 4 of 7, gave moments to 7 of 18 that have no magnetic order, and made weak magnets' moments several times too large. Its competing phases and elements may have used any of our builds. Put on one zero, their energies agreed within 0.13 meV per atom in nine of ten, but about one magnetic run in fifty ended in another state."}, "notes": ["The moments are spins alone, and a site's is that within a sphere whose radius is about 0.4 of its atom's shortest bond.", "A label such as Y1 counts that element's sites, in the structure's order.", "The polarisation is averaged over about 0.1 eV.", "r²SCAN can give a metal moments that are too large, or that the real one lacks, and can choose the wrong order."], "caution": "Some of these results are doubtful; see the notes after them.", "values": {"magnetic_order": "ferromagnetic", "kind_of_order_is_decided_in_this_method": true, "net_moment_μB_per_formula_unit": 1.32, "magnetisation_T": 0.08, "site_moments_μB": {"Y1": 0.55, "Y2": -0.12, "Y3": -0.12, "Sc": 0.82}, "spin_polarisation_at_fermi_level_percent": 48, "list_of_orders": [{"order": "parallel spins", "energy_meV_per_magnetic_atom": 0}, {"order": "spins opposed in all of the Y2–Y2 pairs at 3.52 Å, all of the Y1–Y2 pairs at 4.75 Å, none of the Y1–Y1 pairs at 5.20 Å and none of the Y3–Y3 pairs at 5.20 Å", "energy_meV_per_magnetic_atom": 50}, {"order": "spins opposed in all of the Y1–Y2 pairs at 4.75 Å, none of the Y1–Y1 pairs at 5.20 Å and none of the Y3–Y3 pairs at 5.20 Å", "energy_meV_per_magnetic_atom": 74}]}, "structure": {"cell": {"a": 5.201, "b": 14.282, "c": 5.204}, "sites": [["Y", "2a", 0, 0, 0], ["Y", "4i", 0, 0.3328, 0], ["Y", "4j", 0, 0.1663, 0.5], ["Sc", "2c", 0.5, 0, 0.5]], "relaxed_in": "r²SCAN", "starting_structure": "a calculated one from the Alexandria database"}, "ground_state": {"method": "r²SCAN", "program": "dft", "energy_above_hull_meV_per_atom": 71}, "notes_on_the_results": {"notes": ["By their coarse meshes of k-points, the list's energies can be several meV off.", "Another structure of this formula, one from OQMD in space group P-62m, lies 50 meV per atom below the crystal.", "No state is clearly lower than this one, of those found from 12 collinear starts. The list's distances and energies, per magnetic atom, are from rougher runs with fewer k-points, on the structure relaxed from parallel spins. One opposed order ends in a cell of another shape, which differs from this one by a strain of up to 8%, and lies 30 meV per magnetic atom above this state. That isn't a coupling of the spins. An order that turns over less often, as with two layers up and two down, or unevenly, as with one spin in four, lies closer to parallel spins, at +39 meV per magnetic atom with the full k-points, but isn't counted as the best other state. The list leaves out further states, from +99 up. The atoms that count as magnetic here are 1/5 of the Y and all of the Sc."]}}